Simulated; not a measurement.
{"film": "amorphous InGaZnO₄ of low density (5.53 g/cm³)", "defect": "one H in an oxygen vacancy", "method": "Plane-wave PAW DFT in VASP 6.6.1, with the potentials In_d, Ga_d_GW, Zn, O and H, at 450 eV, in a periodic amorphous cell of about 72 metal atoms, made self-consistent at the one k-point (¼, ¼, ¼). Each run begins with a rough one in PBEsol, which in a charged cell gives a BRMIX warning, as it starts from neutral atoms. Every run is a single point at a structure that r²SCAN relaxed in our DFT code, in a cell that a learned potential had quenched. A defect's structure is a minimum from a search about one site. It needn't be the lowest there, nor its charge the stable one. The cell has one defect for about 100 O, and a uniform background cancels any charge. Its O are matched to the perfect film's by the least movement, which also names any vacant site, and a distance from the defect is from the nearest of that site and its H. r²SCAN and LAK are meta-GGAs, and HSE06 is a screened hybrid. A shift is a core electron's binding energy, as XPS sees it, less its element's mean in the perfect cell. An initial-state shift has no hole, and is that of the depth of r²SCAN's 1s level, for the metals too. A shift with the hole comes from the cost in total energy of taking an electron from one atom's O 1s, In 3d, Ga 2p or Zn 2p shell and out of the cell, while the valence electrons relax, without spin, and the atoms and the other core electrons are held. That cost less the 1s level's depth is set against its mean over eight O, or two atoms of that metal, drawn at random from the perfect cell, and the difference is added to the initial-state shift. A defect's cell is aligned with the perfect one on the levels of the half of the atoms that lie furthest from the defect. The atoms described are any hydroxyl's O, the nearest metal to any H on metal and, where electrons are trapped, the nearby metal or pair of metals whose spheres gain most s electrons in r²SCAN. Beside an H, those must also match the metals that hold the electrons in our DFT code. If that leaves no O or no metal, the most changed one is added, which is that within 4 Å whose 1s level the defect moves most, up or down. In, Ga and Zn count as bonded to O within 2.65, 2.35 and 2.5 Å, and to H within 2.45, 2.2 and 2.25, and H to O within 1.3.", "film's_making": "The film is modelled by 8 cubic, periodic and stoichiometric cells of 168 atoms, with no surface and no hydrogen of their own. A learned potential cooled each from a melt, at 10 K/ps from 1,900 to 700 K, in a swollen box that it then released, which left it less dense, with wider voids. r²SCAN relaxed the cells to zero pressure, though a cube keeps a shear stress of about 1 GPa, and aged them: it put a vacancy (neutral, and +2) or a proton at each O, or a hydride beside each metal atom, relaxed, undid that and relaxed again, and kept any form that was over 0.04 eV lower with no O–O or metal–metal bond. A wider search can still find lower ones. A sputtered or ALD film isn't made so, and its structure may differ.", "known_errors": "An initial-state shift can have the wrong sign beside a defect: in our first 450 or so defects, r²SCAN's hole added 0.4 to 1.0 eV at a hydroxyl, and took 0.3 to 1.0 eV from a metal with trapped electrons, 0.2 ± 0.1 from a hydride's metal and 0.1 ± 0.2 from an O beside a vacancy. Beside a charged defect that was alone, with no free carriers, the shifts would be roughly 0.2 eV higher for each positive charge and lower for each negative one, which can be 100% of them, and that isn't added. The few drawn atoms leave the zero of the shifts with a hole unsure by about 0.04 eV, or 8% of a shift of 0.5 eV. In five defects' cells, a cutoff of 600 eV or four k-points moved r²SCAN's shifts by at most 0.01 eV, or 2% of their mean size. Between gases, such shifts were within about 5% of those of PySCF with all electrons, though each metal had only two or three gases. No larger cell was tried, and no second code has repeated a film.", "lab_check": "Against hydroxyls' measured O 1s shifts in eight crystalline hydroxides and oxyhydroxides, r²SCAN's were 14% (0.16 eV) off on average, mostly too small, which passes our bar of 25%. LAK's and HSE06's were 12% off. In amorphous InGaZnO₄, ZnGa₂O₄ and ZnAl₂O₄, seven separations of O 1s from a metal's line, less the same in that metal's own oxide, were 92% (0.23 eV) off in r²SCAN, which misses that bar, though the sources themselves scatter by 0.1 to 0.3 eV. The shifts of metal–metal bonds in GaSe and InSe had the right sign and were 33% too small, but are too few for a test. No shift at a vacancy or a hydride was checked.", "series": "XPS shifts: single H atoms in oxygen vacancies in amorphous InGaZnO₄ of low density (5.53 g/cm³)", "cell": {"name": "cell 2, site 81", "atoms_with_no_defect": "In24 Ga24 Zn24 O96", "side_Å": 12.94, "film's_density_g/cm³": 5.53}, "charge": "−1", "hydrogen_is": "H on metal", "metals_about_the_vacant_site_in_the_perfect_film": "In2Ga", "atoms_within_4_Å_of_the_defect_or_described_below,_by_their_numbers_in_this_cell,_xyz_in_Å": "the vacant site: -1.00 -0.88 -0.27; H 167: 0.00 0.00 0.00; In 6: -1.19 -0.22 -1.53; Ga 35: 0.17 0.81 1.46; In 15: -2.53 -2.27 -0.23; O 129: 0.85 -0.99 1.90; O 163: 0.40 2.39 0.44; O 86: 0.23 1.14 -2.25; O 91: 0.59 -3.11 -0.80; O 136: -2.53 1.34 -1.04; In 3: 1.92 -2.08 0.48; O 77: -1.63 1.05 2.14; O 123: -3.67 -1.13 1.24; Ga 44: 0.74 2.67 -1.34; Ga 39: -0.12 -3.00 -2.50; Zn 62: -2.48 -0.75 2.59; O 122: -0.21 -1.43 -3.45; O 151: -3.29 -0.65 -2.80; O 97: 1.42 1.47 2.77; O 93: -1.89 -3.50 -2.33; O 81: 3.11 -1.21 -1.07; O 94: -2.01 -4.03 0.95; In 14: -2.86 2.32 0.79; Zn 67: -0.25 -4.57 0.07; Ga 41: -4.17 0.87 -1.76; Zn 54: 2.66 -0.17 2.90", "about_this_form": ["A wider search in r²SCAN has since found a lower form at this site and charge.", "In r²SCAN this form's highest filled level lies over the conduction edge or within 0.3 eV of it, so in a larger cell the band may take its electrons.", "Its H is bonded as at charge +1, and metals nearby trap the two further electrons. Except in Ga-rich films with no In, such forms nearly always lie over their site's form at +1 in HSE06, even with the Fermi level at the conduction edge."], "atoms": [{"line": "O 1s of atom 129", "is": "the most changed O within 4 Å", "neighbours_(and_how_many_O_each_metal_has)": "Ga at 1.98 Å (4 O), Zn at 2.01 Å (4 O), In at 2.09 Å (5 O), Zn at 2.22 Å (5 O)", "from_the_defect_Å": 2.31, "in_the_perfect_film": "Ga at 1.86 Å (4 O), Zn at 2.09 Å (4 O), In at 2.11 Å (5 O), Zn at 2.20 Å (5 O)", "moved_from_there_Å": 0.13, "initial-state_shift_in_r²SCAN_eV": -0.28, "of_which_the_change_from_the_perfect_film_eV": -0.47, "shift_with_the_hole_eV": {"r²SCAN": -0.56, "LAK": -0.62, "HSE06": -0.58}}, {"line": "Ga 2p of atom 35", "is": "the nearest metal to an H on metal", "neighbours": "O at 1.90, 1.93, 1.93 and 1.98 Å; H at 1.68 Å; nearest metal Zn at 3.03 Å", "from_the_defect_Å": 1.68, "in_the_perfect_film": "O at 1.82, 1.86, 1.89 and 1.91 Å; nearest metal Zn at 3.15 Å", "moved_from_there_Å": 0.82, "initial-state_shift_in_r²SCAN_eV": -0.19, "of_which_the_change_from_the_perfect_film_eV": -0.16, "shift_with_the_hole_eV": {"r²SCAN": -0.44, "LAK": -0.47, "HSE06": -0.47}}, {"line": "In 3d of atom 15", "is": "a metal with a share of the trapped electrons", "neighbours": "O at 2.15, 2.17, 2.18 and 2.52 Å; nearest metal In at 2.77 Å", "from_the_defect_Å": 2.07, "in_the_perfect_film": "O at 2.06, 2.10, 2.11, 2.17 and 2.23 Å; nearest metal Zn at 3.05 Å", "moved_from_there_Å": 0.26, "s_electrons_gained_in_r²SCAN": 0.17, "initial-state_shift_in_r²SCAN_eV": 0.08, "of_which_the_change_from_the_perfect_film_eV": -0.19, "shift_with_the_hole_eV": {"r²SCAN": -0.53, "LAK": -0.55, "HSE06": -0.58}}, {"line": "In 3d of atom 6", "is": "a metal with a share of the trapped electrons", "neighbours": "O at 2.10, 2.11, 2.48 and 2.49 Å; H at 1.95 Å; nearest metal In at 2.77 Å", "from_the_defect_Å": 1.43, "in_the_perfect_film": "O at 2.06, 2.11, 2.11, 2.17, 2.26 and 2.60 Å; nearest metal Ga at 3.02 Å", "moved_from_there_Å": 0.66, "s_electrons_gained_in_r²SCAN": 0.12, "initial-state_shift_in_r²SCAN_eV": 0.1, "of_which_the_change_from_the_perfect_film_eV": 0.28, "shift_with_the_hole_eV": {"r²SCAN": -0.51, "LAK": -0.59, "HSE06": -0.56}}], "other_atoms_within_4_Å": {"columns": "the atom (and its neighbours), its distance from the defect in Å, its initial-state shift in r²SCAN, and the change in that from the perfect film, in eV", "rows": ["O 163 (Ga2Zn) 2.46 -0.53 -0.04", "O 86 (In2Ga) 2.53 -0.46 -0.08", "O 91 (InGaZn, was InGaZn2) 2.79 0.16 0.01", "O 136 (In2Ga) 2.80 -0.50 -0.05", "In 3 (5 O) 2.87 0.01 -0.04", "O 77 (InGaZn2) 2.88 0.34 -0.15", "O 123 (In2Zn) 3.08 -0.37 -0.37", "Ga 44 (4 O, was 5 O) 3.08 -0.59 0.05", "Ga 39 (4 O) 3.19 -0.20 -0.15", "Zn 62 (3 O, was 4 O) 3.23 0.55 0.00", "O 122 (In2GaZn, was InGaZn) 3.32 -0.14 -0.21", "O 151 (In2Ga2) 3.42 -0.27 -0.39", "O 97 (Ga2Zn2, was GaZn2) 3.44 -0.40 0.41", "O 93 (InGaZn2) 3.45 -0.27 -0.21", "O 81 (InZn2) 3.50 0.10 0.05", "O 94 (In2GaZn) 3.53 0.30 -0.20", "In 14 (5 O) 3.76 -0.04 -0.02", "Zn 67 (4 O, was 5 O) 3.79 0.25 0.31", "Ga 41 (5 O) 3.91 -0.35 -0.14", "Zn 54 (5 O) 3.94 -0.47 0.07"]}, "initial-state_shifts_in_r²SCAN_of_the_cell's_95_O": {"mean_change_from_the_perfect_film_of_the_13_within_4_Å_eV": -0.13, "greatest_eV": {"here": 0.63, "at_the_same_sites_in_the_perfect_film": 0.8}, "number_over_+0.8_eV": {"here": 0, "at_the_same_sites_in_the_perfect_film": 1}}, "rough_addition_to_the_shifts_beside_the_defect_if_it_were_alone,_with_no_background_or_free_carriers,_as_a_point_charge_in_the_film's_calculated_static_permittivity_eV": -0.23, "mean_seconds_for_one_hole_on_16_vCPUs,_with_the_last_two_starting_from_r²SCAN's_orbitals": {"the start in PBEsol": 266, "r²SCAN": 490, "LAK": 661, "HSE06": 3198}, "run_times": ["r²SCAN ground state, with core levels and field gradients, in VASP, 2 runs (168 atoms): 748 to 1,280 s each on 16 vCPUs (AMD EPYC, Intel Xeon).", "single points with a core hole in r²SCAN, then LAK, then HSE06, in VASP, 4 runs (168 atoms): 3,836 to 5,529 s each on 16 vCPUs (AMD EPYC, Intel Xeon).", "LAK ground state, with core levels and field gradients, in VASP (168 atoms): 745 s on 16 vCPUs (AMD EPYC).", "HSE06 ground state, with core levels and field gradients, in VASP (168 atoms): 3,952 s on 16 vCPUs (AMD EPYC)."]}